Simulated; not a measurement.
{"formula": "RuP2", "space_group": "Pnnm", "property": "point defect", "of": {"defect": "O on P's site"}, "method": {"name": "HSE06 supercell at one k-point, with the atoms held where r²SCAN left them after a search in PBEsol, and corrected for its size", "program": "VASP 6.6.1, with our DFT code for the band gap and the permittivities, and pydefect 0.10.1 for the correction", "known_error": "Twenty donors' levels were 0.13 eV from measured ones on average, but the eight deeper than 0.1 eV were 0.3 off and the worst 1.2."}, "notes": ["Charges from +1 to −3 were calculated, in a supercell of 48 atoms whose images lie 9.7 Å apart. There, at one mean-value k-point, away from Γ, VASP relaxed 18 defect structures with PBEsol, and then, with r²SCAN, the best at each charge that the defect held. A relaxation stops, often at its first step in the second functional, once it is predicted to gain under 4 meV more in the first or 8 meV in the second, and that gain is counted. One that runs out of steps may have up to 50 meV left. The size correction (after Kumagai and Oba) uses a static permittivity of 26 to 33 by axis.", "Only the nearest neighbours are listed, so longer bonds may be left out."], "caution": "Some of these results are doubtful; see the notes after them.", "structure": {"cell": {"a": 5.116, "b": 5.902, "c": 2.896}, "sites": [["Ru", "2a", 0, 0, 0], ["P", "4g", 0.1628, 0.3736, 0]], "relaxed_in": "r²SCAN", "starting_structure": "a measured one from the Crystallography Open Database"}, "values": {"host_band_gap_eV": 1.06}, "ground_state": {"method": "r²SCAN", "program": "our DFT code", "energy_above_hull_meV_per_atom": 0, "magnetic_order": "none"}, "notes_on_the_results": {"notes": ["VASP then ran HSE06 on three of the defect's structures and on the perfect cell, with the atoms held. Those are the states that were stable in r²SCAN or might become so, and the hybrid hasn't tested any other charge. The valence-band top is the perfect cell's highest level, moved by r²SCAN's step from its k-point to the true top, and the gap of 1.1 eV is HSE06's by our DFT code.", "As the Fermi level rises through the gap, the defect's charge seems to go from +1 to −1. (+1/−1) isn't settled: at a charge of 0, not every starting structure settled in the search for a distortion that traps its electron. Whatever that state's energy, the charges +1 and −1 cross 0.87 eV above the valence-band top and 0.19 eV below the conduction-band bottom, so the donor level is at least that deep. The charge of −1 may not be stable at all, since the state at a charge of 0 may lie lower.", "Counting from the valence-band top, the study from r²SCAN's energies, in the same gap, has (+1/−1) unsettled at 0.82 eV. Not all of that study's levels are settled.", "At a charge of +1, it has 1 P at 1.74 Å and 2 Ru at 2.27 Å, where P had 1 P at 2.24 Å and 3 Ru at 2.37 Å (of which 1 Ru is now 2.76 Å away), and lies 0.4 Å off the site. At a charge of −1, it has 1 P at 1.64 Å and 1 Ru at 2.48 Å, where P had 1 P at 2.24 Å and 3 Ru at 2.37 Å (of which 2 Ru are now 2.62 to 2.69 Å away), and lies 0.4 Å off the site.", "Not every starting structure settled in the search for a distortion that traps an electron at a charge of +1, so a lower state at a charge of 0 may have been missed.", "The remaining notes are on the crystal's structure and ground state.", "At its size, the gap in r²SCAN is typically 20 to 40% too narrow, by our tests, and can be under half the real one."]}, "run_times": {"this_property": ["Our DFT code, r²SCAN single point (6 atoms, 108 k-points): 4 s on 4 vCPUs (AMD EPYC).", "Our DFT code, HSE06 single point with band energies (6 atoms, 250 k-points, bands at 5 k-points): 52 s on 16 vCPUs (AMD EPYC).", "Our DFT code, r²SCAN single point with band energies (6 atoms, 250 k-points, bands at 4 k-points): 5 s on 4 vCPUs (AMD EPYC).", "Our DFT code, r²SCAN DFPT Γ-point phonons, permittivity and Born charges with their ground state (6 atoms, 270 k-points, further k-points of its own for the field's response): 18 s on 16 vCPUs (AMD EPYC).", "pydefect, finite-size charge corrections, 22 runs: 2 to 5 s each on 4 vCPUs, summing to 59 s.", "Its runs, timed or not, include those on the perfect crystal, and the semilocal search for the defect's structures."]}}